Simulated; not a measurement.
{"molecule": "SbH(NEtMe)2", "what": "The cross section and rate for the ionisation of bis(ethylmethylamido)hydridoantimony by electrons, with its polarisability, in the gas", "formula": "C6H17N2Sb", "ligands": {"NEtMe": "ethylmethylamido"}, "about": "Each species is calculated as one molecule in vacuum, in its lowest form found. Molecules are chosen to fill series, and some have never been made.", "series": ["The ions of MH(NEtMe)2, in the gas", "The ions of SbHX2, in the gas", "The ions of SbH₃₋ₙ(NEtMe)ₙ, in the gas"], "method": {"structure": "The lowest form found of the neutral, a singlet, from starts that the learned potential OrbMol-v2 proposed. It was relaxed in ωB97X-D3(BJ), in PySCF.", "cross_section": "The binary-encounter-Bethe (BEB) model of Kim and Rudd (Phys. Rev. A 50, 3954), a formula with no fitted constant, on the binding and kinetic energies of Hartree–Fock orbitals from PySCF 2.15.1. Those are in def2-TZVP. The level with the largest share (99%) of the orbital that ωB97X-D3(BJ)'s ion lacks is moved to ωB97M-V's vertical ionisation energy, as is any that lies above that, and the others keep Hartree–Fock's energies, which are often too deep. The rates depend strongly on those levels, so they're rougher than the peak. It's the total over all the ions that a collision gives, but leaves out excitation followed by autoionisation. Orbitals of like energies are listed together. Atoms beyond Ne have that basis uncontracted, and SBKJC core potentials, after Huo and Kim (Chem. Phys. Lett. 319, 576). Ionisation from those cores is left out.", "on_G₀W₀'s_levels": "The same sum, on ωB97X-D3(BJ)'s orbitals in that basis, with their binding energies from PySCF's G₀W₀ (density-fitted, by analytic continuation), and with no level moved. Each estimates a band of the photoelectron spectrum, without spin–orbit coupling, though beyond about 20 eV a real band often breaks up into satellites. Levels that DFT puts deeper than 40 eV only keep DFT's energies, and are marked so. A level's make-up is Löwdin's, in the free atoms' orbitals.", "dipole_and_polarisability": "ωB97M-V without its VV10 term, in PySCF, with all electrons in x2c-TZVPPall and diffuse functions. The polarisability is the electronic part alone, from the dipole in small static fields."}, "checks_against_measurements": ["On 13 measured peak cross sections of main-group molecules (etchants, CO2 and halides of Si, Ga, Ge and Sn), BEB on Hartree–Fock's levels is off by a mean of 1.54 Å² (20.6%), and it misses the limits that were set beforehand (20% in values, 50% in their differences, and 85% of those with the right sign). Its mean signed error is -9.8%, and its largest is 3.71 Å². Its differences between related molecules are 38% off, and 10 of the 11 that are clearly not zero have the right sign. On those 13, BEB on G₀W₀'s levels is off by 22.7%, and misses the limits too. On 7 more (alcohols, oxides of nitrogen and C2H2), which are too few to judge, the two are off by 12.5% and 20.6%, or 16.1% and 19.5% with a rough value for SiMe4.", "The rates, and the cross sections away from the peak, aren't checked.", "On 240 measured photoelectron bands up to 20 eV, of 50 small closed-shell molecules with no metal (matched in order), G₀W₀ is off by a mean of 0.24 eV (1.6%) and at most 1.0 eV, which passes the limit of 3% that was set beforehand. On 58 measured first bands of closed shells, many with heavy atoms, G₀W₀ is off by a mean of 0.15 eV (1.3%) and at most 0.5 eV, which passes the limit of 3% that was set beforehand. Radicals' aren't checked.", "On 16 measured polarisabilities (of hydrides, halides, three metallocenes and OsO4), ωB97M-V is off by a mean of 0.31 Å³ (3.6%), which passes the limit of 6% that was set beforehand, as do its trends. It had no case like this one, so this counts as unchecked."], "vertical_ionisation_energy_eV": {"ωB97M-V": 7.63, "PBE0-D3(BJ)": 7.26, "r²SCAN-D4": 7.05, "B2GP-PLYP-D3(BJ)": 7.46, "CCSD(T)": 7.58}, "Hartree–Fock_orbitals_[binding_eV,kinetic_eV,electrons]": [[8.9, 44.2, 2, "moved to the ionisation energy"], [9.5, 18.5, 2], [9.9, 40.7, 2], [12.1, 27.2, 2], [12.4, 34.1, 2], [13.2, 32.2, 4], [13.8, 30.8, 4], [14.6, 28.4, 6], [15.1, 31.1, 2], [15.9, 29.1, 4], [16.2, 26.8, 2], [17.0, 27.8, 4], [17.5, 26.1, 2], [19.5, 25.1, 2], [21.5, 36.6, 2], [22.2, 31.1, 2], [24.5, 36.2, 4], [27.2, 37.0, 4], [32.2, 45.1, 4], [305.7, 436.0, 12], [422.7, 601.9, 4]], "BEB_cross_section_Å²": {"8 eV": 0.0712, "10 eV": 0.596, "12 eV": 1.62, "15 eV": 3.85, "20 eV": 9.27, "30 eV": 17.4, "50 eV": 24.0, "70 eV": 25.3, "100 eV": 24.5, "200 eV": 19.3, "500 eV": 11.2, "1000 eV": 6.76}, "its_peak": {"eV": 72, "Å²": 25.4}, "BEB_rate_coefficient_for_Maxwellian_electrons_m³_per_s": {"kT = 2 eV": {"value": 9.2e-16, "with_the_methods'_highest_and_lowest_ionisation_energies": [9.2e-16, 1.2e-15]}, "kT = 3 eV": {"value": 6.1e-15, "with_the_methods'_highest_and_lowest_ionisation_energies": [6.1e-15, 6.9e-15]}, "kT = 5 eV": {"value": 3.6e-14, "with_the_methods'_highest_and_lowest_ionisation_energies": [3.6e-14, 3.8e-14]}, "kT = 10 eV": {"value": 1.8e-13, "with_the_methods'_highest_and_lowest_ionisation_energies": [1.8e-13, 1.8e-13]}}, "on_G₀W₀'s_levels": {"G₀W₀_levels_[binding_eV,kinetic_eV,electrons,make-up]": [[7.8, 45.6, 2, "76% N 2p"], [8.7, 42.4, 2, "67% N 2p"], [9.3, 19.5, 2, "56% Sb 5p"], [11.4, 28.7, 2, "38% H 1s, 24% C 2p"], [11.6, 33.4, 2, "32% H 1s, 31% C 2p"], [12.4, 32.7, 4, "47% C 2p, 37% H 1s"], [13.0, 31.5, 4, "58% C 2p, 32% H 1s"], [13.7, 29.2, 6, "58% C 2p, 33% H 1s"], [14.1, 31.4, 2, "53% C 2p, 24% H 1s"], [14.7, 30.0, 4, "54% C 2p, 22% H 1s"], [15.1, 26.2, 2, "51% C 2p, 26% H 1s"], [15.6, 28.5, 4, "53% C 2p, 22% H 1s"], [16.1, 26.6, 2, "51% C 2p, 22% H 1s"], [17.8, 28.6, 2, "29% C 2p, 26% H 1s"], [19.2, 37.5, 2, "31% H 1s, 26% C 2p"], [19.7, 29.0, 2, "24% H 1s, 21% C 2s"], [21.7, 36.7, 4, "36% C 2s, 30% H 1s"], [23.8, 38.0, 4, "53% C 2s, 27% H 1s"], [27.3, 45.6, 4, "42% N 2s, 28% C 2s"], [279.8, 435.5, 12, "99% C 1s", "DFT's"], [391.6, 601.4, 4, "100% N 1s", "DFT's"]], "BEB_cross_section_Å²": {"8 eV": 0.031, "10 eV": 0.755, "12 eV": 1.94, "15 eV": 4.92, "20 eV": 11.3, "30 eV": 20.4, "50 eV": 27.3, "70 eV": 28.5, "100 eV": 27.3, "200 eV": 21.3, "500 eV": 12.3, "1000 eV": 7.39}, "its_peak": {"eV": 70, "Å²": 28.5}, "BEB_rate_coefficient_for_Maxwellian_electrons_m³_per_s": {"kT = 2 eV": 1.1e-15, "kT = 3 eV": 7.4e-15, "kT = 5 eV": 4.3e-14, "kT = 10 eV": 2.1e-13}, "agreement": "Its first level, at 7.83 eV, is 2% above ωB97M-V's vertical ionisation energy. Its peak is 12% above that on Hartree–Fock's levels, and its rate at kT = 3 eV is 22% above theirs."}, "in_ωB97M-V": {"dipole_moment_D": 0.84, "mean_polarisability_Å³": 20.1}, "atoms_in_ωB97X-D3(BJ)_Å": "Sb 0.000 0.000 0.000; H -1.338 0.919 -0.532; C 3.142 2.671 0.877; C 2.623 1.402 0.201; N 1.269 1.534 -0.319; C 1.168 2.349 -1.514; H 4.155 2.510 1.280; H 2.478 2.963 1.705; H 3.197 3.515 0.172; H 3.328 1.104 -0.605; H 2.637 0.580 0.938; H 1.770 1.947 -2.355; H 0.121 2.408 -1.847; H 1.509 3.383 -1.328; C 2.368 -1.834 -2.131; C 0.928 -2.199 -1.762; N 0.002 -1.077 -1.704; C -0.314 -0.484 -2.989; H 2.424 -1.352 -3.119; H 3.008 -2.731 -2.159; H 2.794 -1.134 -1.392; H 0.539 -2.941 -2.486; H 0.923 -2.701 -0.779; H -0.681 -1.261 -3.685; H 0.542 0.021 -3.477; H -1.114 0.263 -2.871", "run_times": ["ωB97X-D3(BJ) relaxations of a neutral species, with its vibrations, and its single points in four functionals and with spin–orbit coupling, and its ions at that structure, its Hartree–Fock orbitals and its dipole in small fields, in PySCF (26 atoms): 767 s on 16 vCPUs (AMD EPYC).", "ωB97X-D3(BJ) single points of a neutral and its cation, with the neutral's Hartree–Fock orbitals and G0W0 levels, in PySCF (26 atoms): 268 s on 16 vCPUs (AMD EPYC)."]}